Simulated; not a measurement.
{"formula": "Rb3Cu8Se6", "space_group": "C2/m", "property": "Bader charges", "method": {"name": "r²SCAN, with Bader's analysis of the density", "program": "our DFT code", "known_error": "In our tests on over 100 crystals, our DFT code's and VASP's mean charges of an element differed by 0.01 e in the median, and by about 0.3 e at most, in perchlorates, where our DFT code's match a calculation with all the electrons."}, "notes": ["Sites are numbered by element in the order of the structure's list, and are given only where an element's atoms differ by 0.05 e or more.", "A Bader charge is not an oxidation state: in a salt it's usually smaller, and in an alloy it also counts how the atoms share the space.", "Our own script averages the atoms' charges, and gives any maximum of the density on a bond between two like atoms of a non-metal or metalloid to those atoms.", "Electrons between the atoms, as in an electride, count as an atom's unless the density has a maximum there."], "values": {"mean_charges_e": {"Rb": 0.79, "Cu": 0.34, "Se": -0.85}, "charges_of_unlike_sites_e": {"Cu1": 0.31, "Cu2": 0.41, "Cu3": 0.34, "Cu4": 0.3, "Se1": -0.82, "Se2": -0.88, "Se3": -0.84}, "mean_basin_volumes_Å3": {"Rb": 27.2, "Cu": 13.4, "Se": 28.7}}, "structure": {"cell": {"a": 18.469, "b": 3.989, "c": 10.248, "beta": 106.89}, "sites": [["Rb", "2a", 0, 0, 0], ["Rb", "4i", 0.1903, 0, 0.303], ["Cu", "4i", 0.0181, 0, 0.6357], ["Cu", "4i", 0.1975, 0, 0.9109], ["Cu", "4i", 0.3954, 0, 0.2177], ["Cu", "4i", 0.4232, 0, 0.4677], ["Se", "4i", 0.1531, 0, 0.6501], ["Se", "4i", 0.3383, 0, 0.9795], ["Se", "4i", 0.4642, 0, 0.7082]], "relaxed_in": "r²SCAN", "starting_structure": "a measured one from the Crystallography Open Database"}, "ground_state": {"method": "r²SCAN", "program": "our DFT code", "energy_above_hull_meV_per_atom": 17, "magnetic_order": "none"}, "run_times": {"this_property": ["Our DFT code, r²SCAN single point with Bader charges (17 atoms, 300 k-points): 45 s on 16 vCPUs (AMD EPYC)."]}}